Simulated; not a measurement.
{"formula": "Sc2Ir3Al9", "space_group": "C2/c", "property": "electric field gradients and quadrupole couplings", "method": {"name": "r²SCAN", "program": "dft", "known_error": "These runs use's own PAW data, which differ from the ground state's."}, "notes": ["The gradients are for atoms at rest. Vzz is the tensor's principal value of largest size. A coupling is the size of eQVzz/h, for the isotope's tabulated quadrupole moment Q (Stone, IAEA, INDC(NDS)-0833, 2021). A site's number counts its element's sites in the structure's order.", "Spin–orbit coupling is left out, which can move the gradients at and beside Ir. In our tests it moved some heavy elements' by next to nothing, and Bi's in Bi₂Se₃ by over half."], "caution": "Some of these results are doubtful; see the notes after them.", "values": {"sites": {"Sc": {"Vzz_1e21_V_per_m2": -0.49, "asymmetry": 0.8, "isotope": "45Sc", "quadrupole_coupling_size_MHz": 2.62, "highest_NQR_line_MHz": 0.522}, "Ir1": {"Vzz_1e21_V_per_m2": -9.78, "asymmetry": 0.18, "Vzz_axis": "at 46° to its shortest bond (to Al)", "isotope": "191Ir", "quadrupole_coupling_size_MHz": 193, "highest_NQR_line_MHz": 97.0}, "Ir2": {"Vzz_1e21_V_per_m2": 4.76, "asymmetry": 0.58, "Vzz_axis": "at 61° to its shortest bond (to Al)", "isotope": "191Ir", "quadrupole_coupling_size_MHz": 94.0, "highest_NQR_line_MHz": 49.6}, "Al1": {"Vzz_1e21_V_per_m2": -2.65, "asymmetry": 0.63, "isotope": "27Al", "quadrupole_coupling_size_MHz": 9.39, "highest_NQR_line_MHz": 2.64}, "Al2": {"Vzz_1e21_V_per_m2": 2.33, "asymmetry": 0.1, "isotope": "27Al", "quadrupole_coupling_size_MHz": 8.27, "highest_NQR_line_MHz": 2.47}, "Al3": {"Vzz_1e21_V_per_m2": 3.77, "asymmetry": 0.1, "isotope": "27Al", "quadrupole_coupling_size_MHz": 13.4, "highest_NQR_line_MHz": 4.0}, "Al4": {"Vzz_1e21_V_per_m2": -2.54, "asymmetry": 0.59, "isotope": "27Al", "quadrupole_coupling_size_MHz": 9.01, "highest_NQR_line_MHz": 2.55}, "Al5": {"Vzz_1e21_V_per_m2": 2.32, "asymmetry": 0.04, "isotope": "27Al", "quadrupole_coupling_size_MHz": 8.22, "highest_NQR_line_MHz": 2.46}}}, "structure": {"cell": {"a": 12.896, "b": 7.428, "c": 10.215, "beta": 114.67}, "sites": [["Sc", "8f", 0.1687, 0.0833, 0.2497], ["Ir", "4c", 0.25, 0.25, 0], ["Ir", "8f", 0.0861, 0.2414, 0.5], ["Al", "4e", 0, 0.3675, 0.25], ["Al", "8f", 0.0583, 0.0818, 0.9243], ["Al", "8f", 0.1038, 0.4152, 0.0601], ["Al", "8f", 0.1061, 0.3129, 0.7481], ["Al", "8f", 0.2258, 0.4157, 0.426]], "relaxed_in": "r²SCAN", "starting_structure": "a guess, made by putting other elements into a known structure and scaling its cell"}, "ground_state": {"method": "r²SCAN", "program": "dft", "energy_above_hull_meV_per_atom": 0, "magnetic_order": "none"}, "notes_on_the_results": {"notes": ["At Ir1, a coarser mesh of k-points changes the gradient by 9%.", "At Ir2, a coarser mesh of k-points changes the gradient by 18%.", "By Löwdin's projections in the DFT code, Ir1's d orbitals hold 8.22 electrons, and dxy + dx²−y² − (dxz + dyz)/2 − dz² is 0.00, with z along the axis of Vzz; Ir2's d orbitals hold 8.21 electrons, and dxy + dx²−y² − (dxz + dyz)/2 − dz² is −0.01, with z along the axis of Vzz. These counts move charge from anions to cations, so they compare only between sites with like neighbours, and to about 0.03 electron. A positive imbalance makes Vzz more positive, but uneven p orbitals, which aren't counted, often outweigh it.", "The gradient at Ir1 and Ir2 is less sure than the known error says.", "At Sc, Al1, Al2, Al3, Al4 and Al5, a coarser mesh of k-points may change the gradient by up to a quarter, or by 0.04 × 10²¹ V/m² where it is small.", "Where the asymmetry is near 1, Vzz's sign and axis say little."]}, "run_times": {"this_property": ["r²SCAN single point with electric field gradients (28 atoms, 240 k-points): 2.5 min on 4 vCPUs (Intel Xeon).", "r²SCAN single point with electric field gradients on a coarser k-mesh as a check (28 atoms, 144 k-points): 2.2 min on 4 vCPUs (Intel Xeon).", "r²SCAN single point (28 atoms, 192 k-points): 57 s on 16 vCPUs (Intel Xeon).", "Together these used 34 vCPU-minutes."]}}